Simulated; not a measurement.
{"formula": "TaFeRhZn", "space_group": "F-43m", "property": "magnetic moments under pressure", "method": {"name": "r²SCAN, from cells of slightly less and more volume with the shape and atoms relaxed, at 0 K", "program": "dft", "known_error": "In our tests of r²SCAN on three strongly magnetic metals, the net moment's fall with pressure was within 12% of the measured one in two of them, but three times too small in YFe₂, and in 29 crystals whose d ln m/d ln V was 1 or more, another meta-GGA found no magnetic order in half, and typically differed by a factor of two in the rest."}, "notes": ["The values leave out spin–orbit coupling.", "The remaining notes are on the crystal's structure and ground state.", "r²SCAN puts the magnetic metals Cr, Fe and Co too low in energy beside many of their compounds, so one that has been made can seem unstable, most of all where that element is among its competing phases.", "r²SCAN can give a metal moments that are too large, or that the real one lacks, and can choose the wrong order."], "caution": "The crystal's structure or ground state is in some doubt; see the notes after the results.", "values": {"log_moment_slope_with_log_volume": null, "hydrostatic_bulk_modulus_GPa": null}, "structure": {"cell": {"a": 6.065}, "sites": [["Ta", "4a", 0, 0, 0], ["Fe", "4c", 0.25, 0.25, 0.25], ["Rh", "4d", 0.75, 0.75, 0.75], ["Zn", "4b", 0.5, 0.5, 0.5]], "relaxed_in": "r²SCAN", "starting_structure": "a calculated one from the Open Quantum Materials Database"}, "ground_state": {"method": "r²SCAN", "program": "dft", "energy_above_hull_meV_per_atom": 98, "magnetic_order": "antiferromagnetic"}, "notes_on_the_results": {"notes": ["Under pressure the cell's shape doesn't follow smoothly, so the numbers that follow may be far off, and don't count as results. With 2% less and more volume (steps of 0.02 in ln V), and the shape and atoms relaxed, in the same magnetic order, the pressure changes by +0.55 and −3.52 GPa, which is a bulk modulus of 102 GPa. The integral of the spin density's size, which is 0.69 μB per atom, changes by −43.98% when squeezed and by +8.95% when stretched. Those make no single slope, as where the spin state changes. The squeezed side alone gives a d ln m/d ln V of 21.99 and the stretched side 4.48, and neither counts as a result.", "The remaining notes are on the crystal's structure and ground state.", "In its magnetic order, a distortion strains the crystal by up to 1.1%, which is averaged out in the structure that is given."]}, "run_times": {"this_property": ["r²SCAN relaxation in a fixed cell, 7 runs (8 atoms, 768 k-points, spin-polarised, 1 step): 12 to 38 s each on 16 vCPUs (Intel Xeon), summing to 3.3 min."]}}